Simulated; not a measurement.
{"material": "amorphous Dy₀.₈Zn₀.₂O₁.₄ on InP", "family": "amorphous insulators on silicon, germanium and other cubic channels", "design": {"channel": "InP", "host": "Dy", "guest": "Zn", "share": 0.2, "nitrogen": 0}, "what": "one cell of amorphous Dy₀.₈Zn₀.₂O₁.₄", "formula": "Dy36Zn9O63", "method": "Quenched from the melt with the learned potential PET-MAD, which also gave the vibrations, and relaxed with its cell in r²SCAN (our DFT code). The gap with vibrations is from one snapshot, so its difference from the gap at rest is noisy. A gap is at Γ. It passes over one filled level for every 20 anions, and up to as many empty ones that are spread over fewer than ten atoms. The optical permittivity is from r²SCAN in VASP.", "check_against_measurements": {"summary": "This method failed its check, against internal photoemission from one group on 12 channels and photoemission from seven groups on silicon. Between channels, a change in the insulator's conduction edge over the channel's valence edge was 0.68 eV off (root mean square), where 0.5 was allowed and predicting no change gives 0.70. A change of insulator was 0.69 eV off for electrons, against 0.64, and 0.87 for holes, against 0.92. Without silica, both were about twice as far off as predicting no change. Against internal photoemission, the conduction edges of insulators other than silica lay 0.5 eV too low on silicon, on average, and 0.5 eV too high on germanium. Barriers for holes were 0.7 eV too high on average, and Al₂O₃'s and HfO₂'s on silicon 0.9 to 2.3 eV too high. Nine of the alloy channels weren't compared, SiGe among them. The channel's gap, which the barrier for electrons subtracts, is unchecked, as are the density, the permittivity and the bonds.", "properties": {}}, "known_limit": "Where our DFT code holds a lanthanide's 4f shell in the core, it uses pslibrary's PAW files with an added f projector. That projector was set by agreement with VASP, so a repeat in VASP isn't wholly independent.", "caveats": ["The learned potential treated Dy as Y. DFT has Dy with its 4f shell in the core, so the edges leave out any 4f levels.", "By our own rule, a cell is partly crystallised if its cations' strongest Bragg peak is over half a perfect crystal's. Glassy ones have 0.15 to 0.4 of it, and some lie between.", "The hybrid's gaps of these glasses can miss those of real films by about 2 eV either way. Silica's is 9.9 eV against a measured 8.9 (Afanas'ev and Stesmans, 2000)."], "quench_ps": 13.8, "partly_crystallised": false, "density_g_cm3": 7.82, "optical_permittivity_zz": 3.848, "gap_ev": {"r2scan": 3.353, "hse06": 4.394, "dielectric_dependent_pbe0": 5.214, "dielectric_dependent_pbe0_with_vibrations": 4.963}, "cations": {"Dy": {"anions_around": 6.139, "median_bond_angstrom": 2.288}, "Zn": {"anions_around": 4.0, "median_bond_angstrom": 1.972}}, "largest_force_left_ev_angstrom": 0.058, "structure_from_learned_potential": {"lattice_angstrom": [[11.685, 0.0, 0.0], [0.0, 11.685, 0.0], [0.0, 0.0, 11.685]], "sites_fractional": [["Dy", 0.8928, 0.4588, 0.1017], ["O", 0.2992, 0.1038, 0.9838], ["O", 0.7166, 0.2047, 0.6082], ["Dy", 0.9768, 0.8135, 0.5018], ["Zn", 0.7051, 0.2123, 0.2963], ["O", 0.2912, 0.2003, 0.7793], ["O", 0.7434, 0.2669, 0.8977], ["Dy", 0.7824, 0.4509, 0.8461], ["O", 0.5023, 0.4445, 0.3868], ["O", 0.8379, 0.0587, 0.0365], ["O", 0.333, 0.3215, 0.5544], ["O", 0.1537, 0.0961, 0.3191], ["O", 0.3384, 0.6176, 0.1113], ["O", 0.9103, 0.1371, 0.7556], ["Dy", 0.5942, 0.3385, 0.5273], ["Dy", 0.0321, 0.6821, 0.9712], ["Dy", 0.4581, 0.13, 0.8598], ["O", 0.6649, 0.4751, 0.9933], ["Dy", 0.337, 0.8527, 0.5746], ["Dy", 0.2097, 0.5229, 0.1983], ["O", 0.9498, 0.3793, 0.9377], ["Dy", 0.3062, 0.1437, 0.609], ["Dy", 0.0411, 0.0076, 0.7075], ["Zn", 0.8817, 0.3481, 0.3471], ["O", 0.8, 0.591, 0.1968], ["O", 0.4246, 0.0124, 0.5209], ["O", 0.2266, 0.3715, 0.3365], ["Dy", 0.1605, 0.3714, 0.5093], ["O", 0.7427, 0.3361, 0.1897], ["O", 0.0025, 0.6394, 0.4189], ["O", 0.921, 0.7935, 0.0777], ["O", 0.6785, 0.0545, 0.2459], ["Dy", 0.9015, 0.2286, 0.5817], ["Dy", 0.7171, 0.6973, 0.0436], ["O", 0.5775, 0.6847, 0.9067], ["Dy", 0.397, 0.556, 0.4934], ["O", 0.6653, 0.9659, 0.4615], ["O", 0.745, 0.4346, 0.4359], ["O", 0.5729, 0.6346, 0.1599], ["Dy", 0.5391, 0.634, 0.7321], ["Dy", 0.6132, 0.2955, 0.0376], ["O", 0.7295, 0.571, 0.7124], ["Dy", 0.1916, 0.9179, 0.2849], ["Dy", 0.9307, 0.7167, 0.2504], ["Dy", 0.4144, 0.998, 0.0926], ["Dy", 0.8238, 0.9911, 0.3502], ["O", 0.025, 0.603, 0.7813], ["Dy", 0.2393, 0.281, 0.9469], ["O", 0.0094, 0.8866, 0.3127], ["O", 0.2079, 0.5425, 0.5664], ["Dy", 0.9212, 0.1886, 0.9375], ["Dy", 0.6683, 0.7811, 0.4956], ["Dy", 0.5116, 0.0337, 0.3463], ["O", 0.7891, 0.8332, 0.8795], ["Dy", 0.8624, 0.7151, 0.7577], ["O", 0.2371, 0.9619, 0.6939], ["O", 0.5064, 0.3966, 0.1561], ["O", 0.5099, 0.4733, 0.6295], ["O", 0.1946, 0.4145, 0.8025], ["O", 0.11, 0.1791, 0.574], ["O", 0.1951, 0.7328, 0.8876], ["O", 0.4494, 0.3169, 0.9172], ["O", 0.3963, 0.8953, 0.2648], ["O", 0.9943, 0.8355, 0.6874], ["O", 0.2183, 0.9187, 0.0964], ["O", 0.2529, 0.3587, 0.1153], ["O", 0.8542, 0.184, 0.3845], ["O", 0.0464, 0.5892, 0.1299], ["O", 0.585, 0.8241, 0.6688], ["O", 0.0839, 0.1975, 0.0392], ["Dy", 0.2254, 0.6034, 0.7563], ["O", 0.49, 0.1999, 0.6732], ["Zn", 0.0286, 0.4338, 0.7956], ["Zn", 0.1378, 0.0467, 0.0396], ["Zn", 0.7372, 0.1663, 0.7719], ["O", 0.6273, 0.046, 0.7945], ["O", 0.8299, 0.7115, 0.5707], ["Zn", 0.8984, 0.9202, 0.9732], ["Zn", 0.059, 0.0861, 0.4429], ["O", 0.9435, 0.0085, 0.5229], ["O", 0.3985, 0.1302, 0.2322], ["O", 0.51, 0.7018, 0.429], ["O", 0.8047, 0.805, 0.363], ["O", 0.4248, 0.9361, 0.8965], ["O", 0.5535, 0.1154, 0.0262], ["O", 0.9762, 0.3774, 0.4829], ["Dy", 0.5948, 0.0499, 0.6129], ["Dy", 0.1302, 0.253, 0.2154], ["O", 0.6118, 0.8733, 0.0614], ["O", 0.3972, 0.5417, 0.83], ["Zn", 0.6856, 0.0188, 0.0818], ["O", 0.0563, 0.9838, 0.9002], ["Dy", 0.602, 0.8739, 0.8681], ["O", 0.1886, 0.8244, 0.4649], ["Dy", 0.6433, 0.4901, 0.2605], ["Dy", 0.4749, 0.5398, 0.0078], ["Dy", 0.2441, 0.9052, 0.883], ["Dy", 0.3899, 0.3708, 0.7396], ["O", 0.8584, 0.6023, 0.9425], ["O", 0.8976, 0.3915, 0.6934], ["O", 0.991, 0.3665, 0.2266], ["O", 0.3681, 0.6887, 0.6466], ["Dy", 0.4081, 0.3092, 0.2838], ["Zn", 0.1631, 0.6532, 0.4485], ["O", 0.2879, 0.6233, 0.3423], ["Dy", 0.8674, 0.5219, 0.5496], ["Dy", 0.4323, 0.7128, 0.2487], ["O", 0.56, 0.2147, 0.3902]]}, "structure_after_r2scan": {"lattice_angstrom": [[11.332, -0.111, 0.114], [-0.111, 11.849, 0.115], [0.114, 0.115, 11.778]], "sites_fractional": [["Dy", 0.8866, 0.4649, 0.1004], ["O", 0.2991, 0.1029, 0.9835], ["O", 0.7163, 0.2038, 0.601], ["Dy", 0.979, 0.8139, 0.4993], ["Zn", 0.7153, 0.2109, 0.2982], ["O", 0.2883, 0.2013, 0.7811], ["O", 0.7379, 0.2681, 0.8945], ["Dy", 0.7832, 0.4525, 0.8501], ["O", 0.4945, 0.4359, 0.3863], ["O", 0.8428, 0.0592, 0.0355], ["O", 0.3421, 0.3215, 0.5564], ["O", 0.156, 0.0997, 0.3224], ["O", 0.3317, 0.6091, 0.1126], ["O", 0.9095, 0.14, 0.7536], ["Dy", 0.5801, 0.3308, 0.5263], ["Dy", 0.0321, 0.6877, 0.9725], ["Dy", 0.4611, 0.1301, 0.8589], ["O", 0.6686, 0.4698, 0.0005], ["Dy", 0.3324, 0.8548, 0.5797], ["Dy", 0.1986, 0.5126, 0.2047], ["O", 0.9486, 0.3807, 0.9406], ["Dy", 0.3066, 0.1446, 0.6125], ["Dy", 0.035, 0.0068, 0.7025], ["Zn", 0.8832, 0.3594, 0.3496], ["O", 0.7966, 0.5949, 0.1977], ["O", 0.4237, 0.0122, 0.5206], ["O", 0.2201, 0.3609, 0.3399], ["Dy", 0.1639, 0.3706, 0.5123], ["O", 0.7446, 0.338, 0.1931], ["O", 0.9981, 0.6398, 0.42], ["O", 0.915, 0.7939, 0.078], ["O", 0.6869, 0.057, 0.2448], ["Dy", 0.904, 0.2391, 0.5861], ["Dy", 0.7191, 0.7038, 0.0452], ["O", 0.582, 0.6835, 0.9062], ["Dy", 0.4012, 0.5557, 0.493], ["O", 0.6678, 0.9636, 0.4584], ["O", 0.7423, 0.4335, 0.4372], ["O", 0.5689, 0.6311, 0.1556], ["Dy", 0.5425, 0.6339, 0.7323], ["Dy", 0.6096, 0.2929, 0.043], ["O", 0.7334, 0.569, 0.7146], ["Dy", 0.1959, 0.9272, 0.2879], ["Dy", 0.9319, 0.7165, 0.2509], ["Dy", 0.4159, 0.9943, 0.0912], ["Dy", 0.8312, 0.988, 0.3478], ["O", 0.0263, 0.6019, 0.7834], ["Dy", 0.241, 0.2782, 0.9538], ["O", 0.0104, 0.8872, 0.3101], ["O", 0.2088, 0.5396, 0.5708], ["Dy", 0.9188, 0.1914, 0.9322], ["Dy", 0.6669, 0.7812, 0.4933], ["Dy", 0.5141, 0.0312, 0.3446], ["O", 0.7957, 0.8342, 0.8763], ["Dy", 0.8653, 0.7134, 0.757], ["O", 0.2345, 0.9664, 0.6935], ["O", 0.5013, 0.3949, 0.157], ["O", 0.513, 0.4751, 0.629], ["O", 0.2, 0.4148, 0.8085], ["O", 0.1062, 0.1824, 0.5744], ["O", 0.199, 0.7384, 0.8811], ["O", 0.4495, 0.3146, 0.9189], ["O", 0.4001, 0.8919, 0.2632], ["O", 0.9997, 0.833, 0.6836], ["O", 0.2148, 0.9201, 0.0995], ["O", 0.2492, 0.3503, 0.1232], ["O", 0.8814, 0.1851, 0.3771], ["O", 0.0454, 0.5958, 0.1279], ["O", 0.5861, 0.8252, 0.6692], ["O", 0.0775, 0.1954, 0.0441], ["Dy", 0.229, 0.6044, 0.7582], ["O", 0.4914, 0.1954, 0.6714], ["Zn", 0.0319, 0.4343, 0.7975], ["Zn", 0.134, 0.047, 0.0412], ["Zn", 0.7329, 0.173, 0.7672], ["O", 0.6305, 0.0437, 0.7899], ["O", 0.827, 0.7128, 0.5718], ["Zn", 0.9011, 0.9226, 0.9719], ["Zn", 0.0465, 0.1008, 0.4404], ["O", 0.94, 0.0012, 0.5222], ["O", 0.4033, 0.1243, 0.2268], ["O", 0.5174, 0.6913, 0.4169], ["O", 0.8039, 0.8046, 0.3615], ["O", 0.4256, 0.9406, 0.8944], ["O", 0.5572, 0.1135, 0.0223], ["O", 0.9767, 0.3857, 0.4845], ["Dy", 0.5984, 0.0463, 0.61], ["Dy", 0.1126, 0.2507, 0.219], ["O", 0.6091, 0.8736, 0.0588], ["O", 0.4011, 0.5408, 0.8311], ["Zn", 0.6865, 0.0182, 0.0821], ["O", 0.0555, 0.9878, 0.8968], ["Dy", 0.6036, 0.8729, 0.8649], ["O", 0.1911, 0.8213, 0.4639], ["Dy", 0.6371, 0.4886, 0.2608], ["Dy", 0.475, 0.5383, 0.0102], ["Dy", 0.2401, 0.9114, 0.8805], ["Dy", 0.3884, 0.3721, 0.7437], ["O", 0.858, 0.6049, 0.9447], ["O", 0.8994, 0.3926, 0.6952], ["O", 0.9965, 0.3881, 0.2274], ["O", 0.3712, 0.6893, 0.644], ["Dy", 0.4006, 0.301, 0.2834], ["Zn", 0.1628, 0.6496, 0.4516], ["O", 0.285, 0.6125, 0.3425], ["Dy", 0.8626, 0.5244, 0.5517], ["Dy", 0.4268, 0.7093, 0.2444], ["O", 0.5606, 0.2105, 0.3871]]}, "run_times": ["r²SCAN and HSE06 on the channel's crystal in our DFT code (8 atoms): 28 s on 16 vCPUs (AMD EPYC).", "melt, quench and vibrations of the glass with PET-MAD, 6 runs (108 atoms): 1,653 to 3,353 s each on 4 vCPUs (AMD EPYC).", "r²SCAN relaxation of the glass in our DFT code, 6 runs (108 atoms): 165 to 461 s each on 16 vCPUs (AMD EPYC, Intel Xeon).", "levels of the glass in our DFT code, once with HSE06 and twice with dielectric-dependent PBE0, 6 runs (108 atoms): 249 to 679 s each on 16 vCPUs (AMD EPYC, Intel Xeon).", "melt and quench of the insulator on the channel with PET-MAD, 10 runs (244 atoms): 631 to 1,243 s each on 16 vCPUs (AMD EPYC, Intel Xeon).", "r²SCAN relaxation of the stack in our DFT code, 10 runs (244 atoms): 230 to 444 s each on 16 vCPUs (AMD EPYC, Intel Xeon)."]}